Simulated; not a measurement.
{"formula": "NaNp2F8", "space_group": "C2/m", "property": "plasma frequency and Fermi velocity", "method": {"name": "r²SCAN+U (U = 1 eV on Np)", "program": "The DFT code and BoltzTraP2 26.3.1", "known_error": "In our tests on 28 metals, its plasma frequencies missed the measured ones by 13% in the median and were mostly too high, most of all in the magnets Fe and FeSn, at 1.7 and 2.6 times the measured."}, "notes": ["BoltzTraP2 interpolated the bands from 1130 irreducible k-points. The sums over the Fermi surface are at 300 K, without spin–orbit coupling. The plasma frequency is Drude's, unscreened. All electrons are taken to have one mean free path λ, which isn't calculated. Correlations that make electrons heavier are left out.", "In reality an actinide's 5f bands are much changed by spin–orbit coupling and by correlation, which are left out, so these figures are only a rough guide wherever those bands reach the Fermi level.", "These figures depend on the U, and this method can leave a real Mott insulator metallic.", "These are the figures of the magnetic order that is given, and can change much with that order.", "The remaining notes are on the crystal's structure and ground state.", "The ground state's moments on neptunium are the spins alone, without the orbital moments that spin–orbit coupling brings. The real moments on neptunium, and their order, may be quite different, or they may vanish.", "r²SCAN+U can choose the wrong magnetic order, or give one to a crystal that really has none."], "caution": "Some of these results are doubtful; see the notes after them.", "values": {"plasma_frequency_eV": 0.38, "rms_fermi_velocity_1e5_m_per_s": 0.27, "resistivity_times_mean_free_path_1e-16_ohm_m2": 99.9, "lowest_plasma_frequency_eV": 0.16, "highest_plasma_frequency_eV": 0.49, "resistivity_times_mean_free_path_along_best_axis_1e-16_ohm_m2": 61.8, "resistivity_times_mean_free_path_along_worst_axis_1e-16_ohm_m2": 476, "spin_polarisation_of_current_percent": 100}, "structure": {"cell": {"a": 13.903, "b": 3.93, "c": 5.59, "beta": 113.9}, "sites": [["Na", "2a", 0, 0, 0], ["Np", "4i", 0.3382, 0, 0.3369], ["F", "4i", 0.0986, 0, 0.4392], ["F", "4i", 0.1767, 0, 0.9491], ["F", "4i", 0.2929, 0, 0.6913], ["F", "4i", 0.4801, 0, 0.2449]], "relaxed_in": "r²SCAN+U (U = 1 eV on Np)", "starting_structure": "a calculated one from the Alexandria database"}, "ground_state": {"method": "r²SCAN+U", "program": "dft", "energy_above_hull_meV_per_atom": 18, "magnetic_order": "ferromagnetic", "kind_of_order_is_decided_in_this_method": false}, "notes_on_the_results": {"notes": ["The plasma frequency is 0.49 eV along b, 0.41 at 5° from a and 0.16 at 5° from the normal to the ab plane, with a root mean square of 0.38.", "The resistivity times λ is 61.8 × 10⁻¹⁶ Ω m² along b, 85.1 at 4° from a and 476 at 4° from the normal to the ab plane, with a harmonic mean of 99.9.", "The mean plasma frequency is 0.38 eV for the majority spin and 0.00 eV for the minority spin, which add in squares. In these sums the two spins have 0.97 and 0.00 states per eV and atom. With one relaxation time, the current's spin polarisation is 100%, in favour of the majority spin.", "A plasma frequency under 0.2 eV may be mostly the k-mesh's noise.", "The remaining notes are on the crystal's structure and ground state.", "The magnetic order is undecided, since the lowest states are too close to rank with confidence.", "The ground state's Fermi level lies about 0.1 eV above a gap of about 1.0 eV, with 1 electron between them for every 11 atoms, and about 0.1 eV below a gap of about 1.6 eV, with 1 hole between them for every 11 atoms.", "The crystal comes out as a metal with its U, which suits insulators: a U favours moments, and an order of charges or orbitals that would open a gap can be missed."]}, "run_times": {"this_property": ["r²SCAN+U single point with band energies, 5 runs (11 atoms, 800 k-points, spin-polarised): from 74 s (bands at 152 k-points) to 2.3 min (bands at 320 k-points) on 16 vCPUs (Intel Xeon), summing to 9.3 min.", "BoltzTraP2, band interpolation and Boltzmann transport, 3 runs (11 atoms, 2 bands): from 2 s (152 irreducible k-points) to 7 s (1,130 irreducible k-points) on 4 vCPUs (AMD EPYC), summing to 12 s.", "Together these used 2.5 vCPU-hours."]}}